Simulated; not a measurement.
{"formula": "NH4F·NH3", "space_group": "Pca2_1", "property": "electric field gradients and quadrupole couplings", "method": {"name": "r²SCAN+rVV10", "program": "dft", "known_error": "In our tests on 74 crystals, 83 quadrupole couplings of various elements lay typically 10% from the measured ones, and within 25% four times in five, though small ones can be far off."}, "notes": ["The gradients are for atoms at rest. Vzz is the tensor's principal value of largest size. A coupling is the size of eQVzz/h, for the isotope's tabulated quadrupole moment Q (Stone, IAEA, INDC(NDS)-0833, 2021). A site's number counts its element's sites in the structure's order.", "Our tests had no ²H, and no ¹⁴N in a molecule. Where water or a CH₃, NH₃ or NH₄ group turns, a measured coupling is an average, and can be far smaller.", "The remaining notes are on the crystal's structure and ground state.", "In a crystal of molecules, the gap in r²SCAN+rVV10 was typically 35 to 45% narrower than by G₀W₀ in our tests."], "caution": "Some of these results are doubtful; see the notes after them.", "structure": {"cell": {"a": 8.044, "b": 5.58, "c": 7.344}, "sites": [["N", "4a", 0.1654, 0.0554, 0], ["N", "4a", 0.1627, 0.4677, 0.381], ["H", "4a", 0.0612, 0.1011, 0.076], ["H", "4a", 0.0596, 0.4112, 0.3126], ["H", "4a", 0.1259, 0.5723, 0.4874], ["H", "4a", 0.1318, 0.9568, 0.8858], ["H", "4a", 0.2269, 0.2143, 0.9565], ["H", "4a", 0.2317, 0.5733, 0.2966], ["H", "4a", 0.2477, 0.9552, 0.078], ["F", "4a", 0.1051, 0.8029, 0.6915]], "relaxed_in": "r²SCAN+rVV10", "starting_structure": "a calculated one from the Materials Project"}, "values": {"sites": {"N1": {"Vzz_1e21_V_per_m2": -0.75, "asymmetry": 0.06, "Vzz_axis": "towards a neighbouring H", "isotope": "14N", "quadrupole_coupling_size_MHz": 0.369, "highest_NQR_line_MHz": 0.282}, "N2": {"Vzz_1e21_V_per_m2": -6.77, "asymmetry": 0.01, "Vzz_axis": "at 69° to the line to its nearest atom, an H", "isotope": "14N", "quadrupole_coupling_size_MHz": 3.35, "highest_NQR_line_MHz": 2.52}, "H1": {"Vzz_1e21_V_per_m2": 2.47, "asymmetry": 0.02, "isotope": "2H", "quadrupole_coupling_size_MHz": 0.171, "highest_NQR_line_MHz": 0.129}, "H2": {"Vzz_1e21_V_per_m2": 3.38, "asymmetry": 0.12, "isotope": "2H", "quadrupole_coupling_size_MHz": 0.234, "highest_NQR_line_MHz": 0.182}, "H3": {"Vzz_1e21_V_per_m2": 3.37, "asymmetry": 0.11, "isotope": "2H", "quadrupole_coupling_size_MHz": 0.233, "highest_NQR_line_MHz": 0.182}, "H4": {"Vzz_1e21_V_per_m2": 2.49, "asymmetry": 0.01, "isotope": "2H", "quadrupole_coupling_size_MHz": 0.172, "highest_NQR_line_MHz": 0.129}, "H5": {"Vzz_1e21_V_per_m2": 1.79, "asymmetry": 0.0, "isotope": "2H", "quadrupole_coupling_size_MHz": 0.124, "highest_NQR_line_MHz": 0.093}, "H6": {"Vzz_1e21_V_per_m2": 3.37, "asymmetry": 0.12, "isotope": "2H", "quadrupole_coupling_size_MHz": 0.233, "highest_NQR_line_MHz": 0.182}, "H7": {"Vzz_1e21_V_per_m2": 2.49, "asymmetry": 0.02, "isotope": "2H", "quadrupole_coupling_size_MHz": 0.172, "highest_NQR_line_MHz": 0.13}, "F": {"Vzz_1e21_V_per_m2": -0.64, "asymmetry": 0.95}}}, "ground_state": {"method": "r²SCAN+rVV10", "program": "dft", "energy_above_hull_meV_per_atom": 0, "magnetic_order": "none"}, "notes_on_the_results": {"notes": ["By Löwdin's projections, N1's p orbital along the axis of Vzz holds 1.44 electrons, and the two across it 1.42 each on average; N2's p orbital along the axis of Vzz holds 1.74 electrons, and the two across it 1.34 each on average. These counts move charge from anions to cations, so they compare only between sites with like neighbours, and to about 0.03 electron. In our tests such counts followed large changes of a gradient, but not always those of about 10%.", "Where the asymmetry is near 1, Vzz's sign and axis say little."]}, "run_times": {"this_property": ["r²SCAN+rVV10 single point with electric field gradients (40 atoms, 120 k-points): 11 s on 16 vCPUs (AMD EPYC).", "r²SCAN+rVV10 single point (40 atoms, 120 k-points): 15 s on 16 vCPUs (AMD EPYC).", "Together these used 6.9 vCPU-minutes."]}}